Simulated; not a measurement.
{"series": "Capture at the (+1/0) level of defects on a site of O in rock-salt MgO", "what_changes": "the atom that is put in", "about": "These values are gathered from the members' own records, and the series may have further members that aren't given here. A pair of members is compared in the methods that have both. The methods disagree on it if two put it in opposite orders, each by more than any stated margin, and it's otherwise too close to tell if one is within that margin. Signs are counted likewise. A percentage is null where the mean size is within the margin. Agreement between methods doesn't show that they're right.", "quantities": [{"quantity": "the level above the valence band, in eV", "methods_and_checks": ["DFT, in supercells of 120 to 224 sites, with the screened hybrid HSE06, r²SCAN with 1/ε∞ of exact exchange (DD-r²SCAN), the middle-range hybrid HISS and plain r²SCAN. Each has its own band edges and its own curves, along the line between the two charges' minima. A small v is a vacancy. HSE06's levels passed their lab check, missing 55 measured ones, mostly in Si, Ge and GaN, by 0.13 eV on average (10% of the gap), while HISS's and r²SCAN's failed it. HSE06's differences within a host missed by 0.14 eV, nearly their own mean size, its only three in oxides were about 0.4 eV too shallow, and no gate oxide or silicon nitride was checked."], "members": [{"member": "v_O", "HSE06": 3.77, "DD-r²SCAN": 5.02, "HISS": 4.51, "r²SCAN": 3.09}, {"member": "C_O", "HSE06": 2.45, "DD-r²SCAN": 3.64, "HISS": 3.1, "r²SCAN": 1.83}, {"member": "N_O", "note": "Its own record has further notes.", "HSE06": 1.08, "DD-r²SCAN": 2.15, "HISS": 1.63, "r²SCAN": 0.43}, {"member": "P_O", "note": "Its own record has further notes.", "HSE06": 2.15, "DD-r²SCAN": 3.18, "HISS": 2.7, "r²SCAN": 1.49}, {"member": "S_O", "note": "Its own record has further notes.", "HSE06": 0.6, "DD-r²SCAN": 1.49, "HISS": 1.0, "r²SCAN": 0.11}], "agreement": {"margin": 0.03, "all methods": {"on_each_member's_sign": {"agree": 5, "disagree": 0}, "on_each_pair's_order": {"agree": 10, "disagree": 0}}, "DD-r²SCAN against HSE06": {"on_each_member's_sign": {"agree": 5, "disagree": 0}, "on_each_pair's_order": {"agree": 10, "disagree": 0}, "mean_difference": 1.09, "mean_absolute_difference_as_percent_of_the_mean_size": 54.0, "mean_absolute_difference_in_changes_between_members_as_percent_of_their_mean_size": 11.4}, "HISS against HSE06": {"on_each_member's_sign": {"agree": 5, "disagree": 0}, "on_each_pair's_order": {"agree": 10, "disagree": 0}, "mean_difference": 0.578, "mean_absolute_difference_as_percent_of_the_mean_size": 28.8, "mean_absolute_difference_in_changes_between_members_as_percent_of_their_mean_size": 10.1}, "r²SCAN against HSE06": {"on_each_member's_sign": {"agree": 5, "disagree": 0}, "on_each_pair's_order": {"agree": 10, "disagree": 0}, "mean_difference": -0.62, "mean_absolute_difference_as_percent_of_the_mean_size": 30.8, "mean_absolute_difference_in_changes_between_members_as_percent_of_their_mean_size": 5.4}}}, {"quantity": "the mean of the two charges' relaxation energies, in eV", "methods_and_checks": ["DFT, in supercells of 120 to 224 sites, with the screened hybrid HSE06, r²SCAN with 1/ε∞ of exact exchange (DD-r²SCAN), the middle-range hybrid HISS and plain r²SCAN. Each has its own band edges and its own curves, along the line between the two charges' minima. A small v is a vacancy. These missed their lab check: 20 in HSE06, mostly in GaN, were too large by 0.17 eV on average (53% of their mean), as an offset and not a factor, though changes within a host were good to 28%."], "members": [{"member": "v_O", "HSE06": 1.21, "DD-r²SCAN": 1.27, "HISS": 1.29, "r²SCAN": 1.17}, {"member": "C_O", "HSE06": 1.19, "DD-r²SCAN": 1.29, "HISS": 1.3, "r²SCAN": 1.12}, {"member": "N_O", "note": "Its own record has further notes. r²SCAN's rests on an extended curve.", "HSE06": 1.15, "DD-r²SCAN": 1.33, "HISS": 1.34, "r²SCAN": 0.94}, {"member": "P_O", "note": "Its own record has further notes.", "HSE06": 1.06, "DD-r²SCAN": 1.14, "HISS": 1.15}, {"member": "S_O", "note": "Its own record has further notes. r²SCAN's rests on an extended curve.", "HSE06": 0.92, "DD-r²SCAN": 1.08, "HISS": 1.09, "r²SCAN": 0.72}]}, {"quantity": "the classical barrier to capturing an electron, in eV, where the level is in the gap and the curves give one under 2.5", "methods_and_checks": ["DFT, in supercells of 120 to 224 sites, with the screened hybrid HSE06, r²SCAN with 1/ε∞ of exact exchange (DD-r²SCAN), the middle-range hybrid HISS and plain r²SCAN. Each has its own band edges and its own curves, along the line between the two charges' minima. A small v is a vacancy. These missed their lab check: half of 16 in HSE06 were 0.12 to 2.3 eV where the measured activation energy is under 0.09, so a high one doesn't show that the real capture is slow."], "members": [{"member": "v_O"}, {"member": "C_O", "note": "HSE06's, DD-r²SCAN's, HISS's and r²SCAN's rest on an extended curve."}, {"member": "N_O", "note": "Its own record has further notes. HSE06's is over 2.5."}, {"member": "P_O", "note": "Its own record has further notes. HSE06's is over 2.5. r²SCAN's rests on an extended curve."}, {"member": "S_O", "note": "Its own record has further notes. HSE06's is over 2.5."}]}, {"quantity": "the classical barrier to capturing a hole, in eV, where the level is in the gap and the curves give one under 2.5", "methods_and_checks": ["DFT, in supercells of 120 to 224 sites, with the screened hybrid HSE06, r²SCAN with 1/ε∞ of exact exchange (DD-r²SCAN), the middle-range hybrid HISS and plain r²SCAN. Each has its own band edges and its own curves, along the line between the two charges' minima. A small v is a vacancy. These missed their lab check: half of 16 in HSE06 were 0.12 to 2.3 eV where the measured activation energy is under 0.09, so a high one doesn't show that the real capture is slow."], "members": [{"member": "v_O"}, {"member": "C_O"}, {"member": "N_O", "note": "Its own record has further notes. DD-r²SCAN's, HISS's and r²SCAN's rest on an extended curve.", "HSE06": 0.0, "HISS": 0.03, "r²SCAN": 0.06}, {"member": "P_O", "note": "Its own record has further notes. HSE06's, DD-r²SCAN's, HISS's and r²SCAN's rest on an extended curve.", "r²SCAN": 0.09}, {"member": "S_O", "note": "Its own record has further notes. HSE06's, DD-r²SCAN's, HISS's and r²SCAN's rest on an extended curve.", "HSE06": 0.02, "DD-r²SCAN": 0.06, "HISS": 0.0}]}]}